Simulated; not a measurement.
{"step": "C2H5* → CH3CH* + H*", "face": "ε-TaN(10-11)", "about": "Part of a network of reactions for the thermal atomic layer deposition of TaN on itself. The slab was cut from the crystal at rev-vdW-DF2's lattice (a = 5.210, c = 2.913 Å), and is 9.2 Å thick, with its lowest 58% of atoms held and N outermost. In rev-vdW-DF2 it had the lowest surface energy of 12 endings with the film's own formula, of 4 low-index faces that aren't polar, each in its smallest cell. In rev-vdW-DF2's tests of this slab with Cl, CO and an adatom, a finer k-mesh than the energies' moved an energy of adsorption by up to 0.02 eV (0.7%), a wider cell (where the site was the same) by 0.006 eV (0.3%), and more held layers by 0.03 eV (1.1%), where the percentages are of those energies' mean size. Vibrations are taken on a rigid slab, so by the reduced mass the stretch of a bond to one of its N, other than H's, can be a quarter or more too low. The film is taken to be this form of the crystal, though it may grow in another, or be amorphous.", "method": "Plane-wave PAW DFT in our DFT code. rev-vdW-DF2 made the structures and vibrations, from starts that learned potentials proposed, and r²SCAN+rVV10, optB88-vdW and RPBE are single points on those structures. optB88-vdW is close kin to rev-vdW-DF2, so their agreement shows little, and RPBE has no dispersion, so it binds large fragments too weakly. A star marks what is adsorbed. Each fragment is alone in its cell on a clean face, where a film that grows is crowded and rough. Energies are electronic, with no zero-point energy unless they say so. The slab is Ta48N48, with its lowest 56 atoms held, in a cell of 1.12 nm² by 25 Å, with a dipole correction. Its k-mesh is 2×2 shifted for structures and 3×3 shifted for energies, which are extrapolated from a Gaussian smearing of 0.2 eV. Each energy had a search for lower electronic states. rev-vdW-DF2's also tested for a magnet, and the other methods have spin only where it found one. Wavenumbers are with the slab held still, so by the reduced mass the stretch of a bond to one of its atoms is too low, by up to about half where that atom is much the lighter. Reactants and products are each at their lowest found, and apart, from runs that aren't among those timed here. Atoms count as bonded within 1.22 times the sum of their covalent radii plus 0.1 Å, and hollows of different stacking aren't told apart.", "search": "The learned potential PET-MAD began 18 scans and 40 guesses with the bonds half made, and refined the lowest, which it also tried at 24 other places. Another learned potential climbed from 32 copies of the lowest tops. DFT tried 4 of the lowest paths, and a lower one may exist. Moves between sites and conformers are taken to be faster than the step. One calculator jumped between all these structures, which is the likely cause of any warning on its trajectory's energy.", "known_errors": ["Against 15 barriers of small molecules on Ru, Rh, Ir and NiAl, derived from measurements (three are those of functionals that match molecular beams, one of them RPBE), the mean absolute error was 0.41 eV (46% of the mean size) in rev-vdW-DF2, 0.50 (55%) in r²SCAN+rVV10, 0.35 (39%) in optB88-vdW and 0.16 (18%) in RPBE. On average rev-vdW-DF2 put the 7 from the gas 0.56 eV (77%) too low, the 5 splittings on the surface 0.29 eV (31%) too low and the 3 recombinations 0.28 eV (22%) too high. In rev-vdW-DF2, 29 differences between them of over 0.2 eV (0.87 on average) were 58% off, and 86% had the right sign. So rev-vdW-DF2 missed our pass mark (0.2 eV and 25%, with differences under 50% off and 85% right in sign). RPBE met it. Trends between faces are barely tested. No measured case had a halogen, a precursor or a large ligand, or was on Mo or a silicide.", "A random 162 steps were searched again on PET-MAD alone, about three times as hard and from another seed. In rev-vdW-DF2 its top was over 0.1 eV lower (about 14% of a typical barrier) in 24, and that much higher in 11. Only 10 of the lower ones were converged saddles that lead to the products, and those were at most 0.5 eV lower.", "As a test of the program alone, VASP made r²SCAN+rVV10 single points on the same structures for 1099 steps of smaller fragments without spin. Its barriers differed from our DFT code's by a mean 0.004 eV (0.6% of their mean size), and by at most 0.03."], "outcome": "The top is a saddle that was converged on DFT's forces, with a negative curvature along its mode. DFT relaxations from its two sides gave the structures before and after it. Those could stop at 0.05 eV/Å, so either may be a shelf and no true minimum.", "top_above_the_reactants_eV": {"rev-vdW-DF2": 0.8, "r²SCAN+rVV10": 0.85, "optB88-vdW": 0.78, "RPBE": 0.7, "range": "0.15 eV, 19% of their mean size (0.07 eV without RPBE)"}, "reaction_energy_eV": {"rev-vdW-DF2": -0.52, "r²SCAN+rVV10": -0.52, "optB88-vdW": -0.53, "RPBE": -0.51, "range": "0.02 eV, 4% of their mean size (0.01 eV without RPBE)", "signs": "agree"}, "rates": {"about": "By transition-state theory, at kT/h over the highest in free energy of the top and the two sides, with no tunnelling, diffusion or count of equivalent paths. Where two fragments meet, a constant is per site, and is to be multiplied by both coverages. The adsorbate's atoms vibrate harmonically on a rigid slab, with imaginary modes and those under 50 cm⁻¹ raised to that, which understates the entropy of what is loosely bound.", "°C": [200, 300, 400], "forward": {"rev-vdW-DF2_zero_point_change_to_the_top_eV": -0.15, "rev-vdW-DF2_prefactor_over_the_top_at_300_°C_per_s": "1.3e+13", "log10_rate_constant_per_s": {"rev-vdW-DF2": [6.0, 7.3, 8.3], "r²SCAN+rVV10": [5.5, 6.9, 7.9], "optB88-vdW": [6.3, 7.5, 8.4], "RPBE": [7.2, 8.3, 9.1], "range": [1.7, 1.4, 1.2], "range_without_RPBE": [0.8, 0.6, 0.5]}}, "backward": {"rev-vdW-DF2_zero_point_change_to_the_top_eV": -0.02, "rev-vdW-DF2_prefactor_over_the_top_at_300_°C_per_s": "1.8e+13", "log10_rate_constant_per_s": {"rev-vdW-DF2": [-0.7, 1.8, 3.6], "r²SCAN+rVV10": [-1.2, 1.3, 3.2], "optB88-vdW": [-0.6, 1.9, 3.6], "RPBE": [0.5, 2.8, 4.4], "range": [1.7, 1.5, 1.2], "range_without_RPBE": [0.6, 0.6, 0.4]}}}, "in_rev-vdW-DF2": {"apart": {"C2H5*": "C to 2 Ta; C to 1 Ta; H to 1 Ta", "CH3CH*": "C to 3 Ta; C to 1 Ta; H to 1 Ta", "H*": "H to 2 Ta"}, "along_the_path": {"before": {"eV_against_the_top_on_the_structures_mesh": -0.55, "parting_C1–H2_Å": 1.12, "bonded": "C to 1 Ta"}, "top": {"eV_against_the_top_on_the_structures_mesh": 0.0, "parting_C1–H2_Å": 1.51, "bonded": "C to 2 Ta; H to 1 Ta"}, "after": {"eV_against_the_top_on_the_structures_mesh": -0.65, "parting_C1–H2_Å": 2.39, "bonded": "C to 2 Ta; H to 2 Ta"}}, "at_the_top": {"bonds_to_the_slab_Å": {"C1–Ta(s)": [2.3, 2.38], "H2–Ta(s)": [1.87]}, "own_bonds_Å": {"C1–H3": 1.11, "C1–C4": 1.53, "C4–H5": 1.1, "C4–H6": 1.1, "C4–H7": 1.1}, "bader_charge_e": -0.8, "bader_charges_e": {"C1": -0.61, "H2": -0.21, "H3": -0.01, "C4": 0.02, "H5": -0.01, "H6": -0.0, "H7": 0.01}, "work_function_eV": {"clean": 4.28, "with_it": 4.21}, "d_band_centre_of_the_bonded_atoms_when_clean_eV": 0.88, "largest_move_of_a_slab_atom_Å": 0.18, "wavenumbers_cm-1": "1060i 114 135 165 237 325 409 792 883 961 990 1023 1228 1342 1422 1424 1676 2864 2910 2962 2981", "structure_Å": "C1 0.00 0.00 1.02; H2 1.45 -0.06 0.60; H3 0.28 -0.97 1.48; C4 -0.63 0.86 2.12; H5 -1.05 1.80 1.72; H6 0.11 1.12 2.90; H7 -1.45 0.32 2.61; Ta(s) -1.18 -1.02 -0.77; Ta(s) 1.02 1.39 -0.50"}}, "run_times": ["a search for a fragment's poses with the learned potential PET-MAD (103 atoms): 159 s on 16 vCPUs (AMD EPYC).", "a search for a step's saddles with the learned potential PET-MAD (103 atoms): 525 s on 16 vCPUs (AMD EPYC).", "rev-vdW-DF2 search for a saddle and its ends in our DFT code, with the learned potential PET-MAD choosing the steps, 2 runs (103 atoms): 1,895 to 2,411 s each on 16 vCPUs (Intel Xeon).", "rev-vdW-DF2 relaxation of a slab in our DFT code (96 atoms): 72 s on 16 vCPUs (AMD EPYC).", "rev-vdW-DF2 single point on a slab in our DFT code, with a search for lower electronic states, 3 runs (96 to 103 atoms): 51 to 1,028 s each on 16 vCPUs (AMD EPYC, Intel Xeon).", "r²SCAN+rVV10 single point on a slab in our DFT code, with a search for lower electronic states, 2 runs (96 to 103 atoms): 514 to 886 s each on 16 vCPUs (Intel Xeon).", "optB88-vdW single point on a slab in our DFT code, with a search for lower electronic states, 2 runs (96 to 103 atoms): 78 to 434 s each on 16 vCPUs (AMD EPYC, Intel Xeon).", "RPBE single point on a slab in our DFT code, with a search for lower electronic states, 2 runs (96 to 103 atoms): 150 to 153 s each on 16 vCPUs (Intel Xeon).", "searches for saddles and their ends with a learned potential, and not DFT (103 atoms): 29 s on one shared H100.", "rev-vdW-DF2 force constants of an adsorbate by finite differences in our DFT code, 2 runs (103 atoms): 519 to 1,660 s each on 16 vCPUs (AMD EPYC, Intel Xeon)."]}